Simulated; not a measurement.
{"formula": "C9H18CoN3OS2", "space_group": "P-1", "property": "electric field gradients and quadrupole couplings", "method": {"name": "r²SCAN+rVV10", "program": "dft", "known_error": "In our tests on 74 crystals, 83 quadrupole couplings of various elements lay typically 10% from the measured ones, and within 25% four times in five, though small ones can be far off."}, "notes": ["The gradients are for atoms at rest. Vzz is the tensor's principal value of largest size. A coupling is the size of eQVzz/h, for the isotope's tabulated quadrupole moment Q (Stone, IAEA, INDC(NDS)-0833, 2021). A site's number counts its element's sites in the structure's order.", "Our tests had no ²H, and no ¹⁴N in a molecule. Where water or a CH₃, NH₃ or NH₄ group turns, a measured coupling is an average, and can be far smaller."], "caution": "Some of these results are doubtful; see the notes after them.", "values": {"sites": {"N1": {"Vzz_1e21_V_per_m2": -5.98, "asymmetry": 0.07, "isotope": "14N", "quadrupole_coupling_size_MHz": 2.95, "highest_NQR_line_MHz": 2.27}, "N2": {"Vzz_1e21_V_per_m2": -6.09, "asymmetry": 0.07, "isotope": "14N", "quadrupole_coupling_size_MHz": 3.01, "highest_NQR_line_MHz": 2.31}, "N3": {"Vzz_1e21_V_per_m2": -6.22, "asymmetry": 1.0, "isotope": "14N", "quadrupole_coupling_size_MHz": 3.08, "highest_NQR_line_MHz": 3.07}, "H1": {"Vzz_1e21_V_per_m2": 2.62, "asymmetry": 0.08, "isotope": "2H", "quadrupole_coupling_size_MHz": 0.181, "highest_NQR_line_MHz": 0.139}, "H2": {"Vzz_1e21_V_per_m2": 2.58, "asymmetry": 0.06, "isotope": "2H", "quadrupole_coupling_size_MHz": 0.179, "highest_NQR_line_MHz": 0.137}, "H3": {"Vzz_1e21_V_per_m2": 2.73, "asymmetry": 0.07, "isotope": "2H", "quadrupole_coupling_size_MHz": 0.188, "highest_NQR_line_MHz": 0.144}, "H4": {"Vzz_1e21_V_per_m2": 2.71, "asymmetry": 0.02, "isotope": "2H", "quadrupole_coupling_size_MHz": 0.187, "highest_NQR_line_MHz": 0.142}, "H5": {"Vzz_1e21_V_per_m2": 2.77, "asymmetry": 0.05, "isotope": "2H", "quadrupole_coupling_size_MHz": 0.192, "highest_NQR_line_MHz": 0.146}, "H6": {"Vzz_1e21_V_per_m2": 2.72, "asymmetry": 0.08, "isotope": "2H", "quadrupole_coupling_size_MHz": 0.188, "highest_NQR_line_MHz": 0.145}, "H7": {"Vzz_1e21_V_per_m2": 2.74, "asymmetry": 0.07, "isotope": "2H", "quadrupole_coupling_size_MHz": 0.189, "highest_NQR_line_MHz": 0.145}, "H8": {"Vzz_1e21_V_per_m2": 2.58, "asymmetry": 0.04, "isotope": "2H", "quadrupole_coupling_size_MHz": 0.178, "highest_NQR_line_MHz": 0.135}, "H9": {"Vzz_1e21_V_per_m2": 2.65, "asymmetry": 0.08, "isotope": "2H", "quadrupole_coupling_size_MHz": 0.183, "highest_NQR_line_MHz": 0.141}, "H10": {"Vzz_1e21_V_per_m2": 2.58, "asymmetry": 0.04, "isotope": "2H", "quadrupole_coupling_size_MHz": 0.178, "highest_NQR_line_MHz": 0.135}, "H11": {"Vzz_1e21_V_per_m2": 2.65, "asymmetry": 0.05, "isotope": "2H", "quadrupole_coupling_size_MHz": 0.183, "highest_NQR_line_MHz": 0.14}, "H12": {"Vzz_1e21_V_per_m2": 2.61, "asymmetry": 0.05, "isotope": "2H", "quadrupole_coupling_size_MHz": 0.181, "highest_NQR_line_MHz": 0.138}, "H13": {"Vzz_1e21_V_per_m2": 2.71, "asymmetry": 0.05, "isotope": "2H", "quadrupole_coupling_size_MHz": 0.187, "highest_NQR_line_MHz": 0.143}, "H14": {"Vzz_1e21_V_per_m2": 2.68, "asymmetry": 0.03, "isotope": "2H", "quadrupole_coupling_size_MHz": 0.185, "highest_NQR_line_MHz": 0.14}, "H15": {"Vzz_1e21_V_per_m2": 2.75, "asymmetry": 0.03, "isotope": "2H", "quadrupole_coupling_size_MHz": 0.19, "highest_NQR_line_MHz": 0.144}, "H16": {"Vzz_1e21_V_per_m2": 2.66, "asymmetry": 0.06, "isotope": "2H", "quadrupole_coupling_size_MHz": 0.184, "highest_NQR_line_MHz": 0.14}, "H17": {"Vzz_1e21_V_per_m2": 2.79, "asymmetry": 0.02, "isotope": "2H", "quadrupole_coupling_size_MHz": 0.193, "highest_NQR_line_MHz": 0.146}, "H18": {"Vzz_1e21_V_per_m2": 2.7, "asymmetry": 0.02, "isotope": "2H", "quadrupole_coupling_size_MHz": 0.186, "highest_NQR_line_MHz": 0.141}, "Co": {"Vzz_1e21_V_per_m2": -6.45, "asymmetry": 0.41, "Vzz_axis": "at 70° to its shortest bond (to N)", "isotope": "59Co", "quadrupole_coupling_size_MHz": 65.5, "highest_NQR_line_MHz": 13.8}, "C1": {"Vzz_1e21_V_per_m2": 3.03, "asymmetry": 0.43}, "C2": {"Vzz_1e21_V_per_m2": -0.95, "asymmetry": 0.98}, "C3": {"Vzz_1e21_V_per_m2": 3.03, "asymmetry": 0.43}, "C4": {"Vzz_1e21_V_per_m2": 3.15, "asymmetry": 0.26}, "C5": {"Vzz_1e21_V_per_m2": 2.89, "asymmetry": 0.17}, "C6": {"Vzz_1e21_V_per_m2": 3.04, "asymmetry": 0.18}, "C7": {"Vzz_1e21_V_per_m2": 2.86, "asymmetry": 0.21}, "C8": {"Vzz_1e21_V_per_m2": 2.0, "asymmetry": 0.41}, "C9": {"Vzz_1e21_V_per_m2": 2.04, "asymmetry": 0.42}, "O": {"Vzz_1e21_V_per_m2": -12.8, "asymmetry": 0.29, "isotope": "17O", "quadrupole_coupling_size_MHz": 7.94, "highest_NQR_line_MHz": 2.34}, "S1": {"Vzz_1e21_V_per_m2": 20.4, "asymmetry": 0.71, "isotope": "33S", "quadrupole_coupling_size_MHz": 34.2, "highest_NQR_line_MHz": 18.5}, "S2": {"Vzz_1e21_V_per_m2": 20.6, "asymmetry": 0.76, "isotope": "33S", "quadrupole_coupling_size_MHz": 34.5, "highest_NQR_line_MHz": 18.8}}}, "structure": {"cell": {"a": 7.278, "b": 7.967, "c": 11.624, "alpha": 99.47, "beta": 100.31, "gamma": 113.82}, "sites": [["N", "2i", 0.1012, 0.1692, 0.2972], ["N", "2i", 0.1816, 0.4208, 0.1793], ["N", "2i", 0.2792, 0.1288, 0.1119], ["H", "2i", -0.0115, 0.2289, 0.4459], ["H", "2i", 0.0354, 0.0683, 0.6331], ["H", "2i", 0.0395, 0.7965, 0.9691], ["H", "2i", 0.1093, 0.5951, 0.6806], ["H", "2i", 0.0929, 0.571, 0.4452], ["H", "2i", 0.0878, 0.9009, 0.2523], ["H", "2i", 0.109, 0.0188, 0.8654], ["H", "2i", 0.1464, 0.6735, 0.8822], ["H", "2i", 0.1224, 0.6494, 0.2487], ["H", "2i", 0.221, 0.9078, 0.7745], ["H", "2i", 0.1801, 0.5982, 0.0632], ["H", "2i", 0.2594, 0.3709, 0.4671], ["H", "2i", 0.2499, 0.4154, 0.0123], ["H", "2i", 0.308, 0.1338, 0.5159], ["H", "2i", 0.3194, 0.9296, 0.44], ["H", "2i", 0.3482, 0.6465, 0.3363], ["H", "2i", 0.4327, 0.2987, 0.9247], ["H", "2i", 0.4838, 0.2128, 0.7908], ["Co", "2i", 0.3544, 0.303, 0.246], ["C", "2i", 0.0343, 0.733, 0.8775], ["C", "2i", 0.0569, 0.4614, 0.3636], ["C", "2i", 0.0826, 0.8851, 0.8067], ["C", "2i", 0.1055, 0.3081, 0.4023], ["C", "2i", 0.102, 0.0005, 0.334], ["C", "2i", 0.1854, 0.5586, 0.2843], ["C", "2i", 0.2692, 0.522, 0.0916], ["C", "2i", 0.3039, 0.0566, 0.4275], ["C", "2i", 0.4972, 0.6583, 0.1475], ["O", "2i", 0.4004, 0.0799, 0.0804], ["S", "2i", 0.3698, 0.4575, 0.7695], ["S", "2i", 0.4762, 0.7936, 0.6243]], "relaxed_in": "r²SCAN+rVV10", "starting_structure": "a measured one from the Crystallography Open Database"}, "ground_state": {"method": "r²SCAN+rVV10", "program": "dft", "energy_above_hull_meV_per_atom": 215, "magnetic_order": "none"}, "notes_on_the_results": {"notes": ["By Löwdin's projections, Co's d orbitals hold 7.64 electrons, and dxy + dx²−y² − (dxz + dyz)/2 − dz² is −0.09, with z along the axis of Vzz. These counts move charge from anions to cations, so they compare only between sites with like neighbours, and to about 0.03 electron. A positive imbalance makes Vzz more positive, but uneven p orbitals, which aren't counted, often outweigh it.", "Where the asymmetry is near 1, Vzz's sign and axis say little.", "The remaining notes are on the crystal's structure and ground state.", "In our tests on crystals of molecules, so narrow a gap in r²SCAN+rVV10 was typically 40 to 50% narrower than HSE06's."]}, "run_times": {"this_property": ["r²SCAN+rVV10 single point with electric field gradients (68 atoms, 75 k-points): 29 s on 16 vCPUs (AMD EPYC).", "r²SCAN+rVV10 single point (68 atoms, 75 k-points): 52 s on 16 vCPUs (AMD EPYC).", "Together these used 22 vCPU-minutes."]}}